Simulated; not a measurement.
{"formula": "K3In4Br8", "space_group": "C2/m", "property": "magnetic ground state among collinear orders", "method": {"name": "r²SCAN+rVV10", "program": "dft", "known_error": "On insulators without a U in our tests, it told rightly whether a magnet has a net moment or is an antiferromagnet in 124 of 135, missed measured ordered moments by 0.4 μB on average, and gave an order to 9 of 22 that really have none. Its competing phases and elements may have used any of our builds. Put on one zero, their energies agreed within 0.13 meV per atom in nine of ten, but about one magnetic run in fifty ended in another state."}, "notes": ["The moments are spins alone, and a site's is that within a sphere whose radius is about 0.4 of its atom's shortest bond.", "A label such as In2 counts that element's sites, in the structure's order."], "caution": "Some of these results are doubtful; see the notes after them.", "values": {"magnetic_order": "antiferromagnetic", "kind_of_order_is_decided_in_this_method": true, "net_moment_μB_per_formula_unit": 0.0, "site_moments_μB": {"In2": [0.34, -0.34], "Br2": [0.07, -0.07], "Br3": [0.07, -0.07], "Br4": [0.07, -0.07]}, "list_of_orders": [{"order": "the ground state's order (spins opposed in all of the In2–In2 pairs at 9.21 Å)", "energy_meV_per_magnetic_atom": -7.8}, {"order": "spins opposed in 2/3 of the In2–In2 pairs at 9.21 Å", "energy_meV_per_magnetic_atom": -6.9}, {"order": "spins opposed in 1/3 of the In2–In2 pairs at 9.21 Å", "energy_meV_per_magnetic_atom": -6.2}, {"order": "parallel spins", "energy_meV_per_magnetic_atom": 0}]}, "structure": {"cell": {"a": 13.023, "b": 13.034, "c": 9.199, "beta": 134.88}, "sites": [["K", "2a", 0, 0, 0], ["K", "4f", 0.25, 0.25, 0.5], ["In", "2b", 0, 0.5, 0], ["In", "2c", 0, 0, 0.5], ["In", "4e", 0.25, 0.25, 0], ["Br", "4g", 0, 0.2479, 0], ["Br", "4h", 0, 0.2257, 0.5], ["Br", "4i", 0.2238, 0, 0.4978], ["Br", "4i", 0.2239, 0, 0.9514]], "relaxed_in": "r²SCAN+rVV10", "starting_structure": "a calculated one from the Alexandria database"}, "ground_state": {"method": "r²SCAN+rVV10", "program": "dft", "energy_above_hull_meV_per_atom": 91}, "notes_on_the_results": {"notes": ["By their coarse meshes of k-points, the list's energies can be several meV off.", "Spins are opposed in 2/3 of the In2–In2 pairs at 9.21 Å and in none at 13.03 Å. With its spins parallel, the net moment is 1.00 μB per formula unit, which counts the spin outside the spheres too.", "This is the lowest state found from seven collinear starts. The list's distances and energies, per magnetic atom, are from rougher runs with fewer k-points, on the structure relaxed from parallel spins. With the full k-points, and relaxed only where that promised a gain, this state lies 7.9 meV per magnetic atom below parallel spins. Relaxing this order promised next to no gain, so its structure is the one to which the parallel start relaxed. The list leaves out the state without moments, which lies at +79. The atoms that count as magnetic here are 1/4 of the In.", "In r²SCAN+rVV10, a gap as narrow as this crystal's is often half the real one, or less."]}}